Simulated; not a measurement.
{"formula": "Cu2CdSiTe2S2", "space_group": "Fmm2", "property": "point defect", "of": {"defect": "Cd vacancy"}, "method": {"name": "r²SCAN supercell at one k-point, searched from several starting structures in PBEsol, corrected for its size, and set against HSE06's band edges", "program": "VASP 6.6.1, with our DFT code for the band edges and the permittivity, and pydefect 0.10.1 for the correction"}, "notes": ["Charges from +2 to −2 were calculated, in a supercell of 48 atoms whose images lie 10.7 Å apart. There, at one mean-value k-point, away from Γ, VASP relaxed eleven defect structures with PBEsol, and then, with r²SCAN, the best at each charge that the defect held. A relaxation stops, often at its first step in the second functional, once it is predicted to gain under 4 meV more in the first or 8 meV in the second, and that gain is counted. One that runs out of steps may have up to 50 meV left. The size correction (after Kumagai and Oba) uses a static permittivity of 10.9 to 12.3 by axis.", "The remaining notes are on the crystal's structure and ground state.", "r²SCAN puts Cu's and Ag's filled d levels too high, so such a compound's gap is typically 0.6 to 1.1 eV too narrow, and can close."], "caution": "Some of these results are doubtful; see the notes after them.", "values": {"host_band_gap_eV": 1.17, "stable_charges": [0, -1, -2], "transition_levels": [{"charges": "0/-1", "above_valence_band_eV": 0.05, "below_conduction_band_eV": 1.12, "kind": "shallow acceptor"}, {"charges": "-1/-2", "above_valence_band_eV": 0.21, "below_conduction_band_eV": 0.96, "kind": "shallow acceptor"}], "formation_energy_with_fermi_level_at_valence_band_top_eV": {"0": 1.28, "-1": 1.33, "-2": 1.54}, "formation_energy_with_fermi_level_in_mid_gap_eV": 0.37, "growth_for_these_energies": {"favours_the_defect": "most", "chemical_potentials_from_elements_at_0_K_eV": {"Cd": -0.96}, "in_equilibrium_with": ["the phases into which the crystal would decompose, in its place", "solid CdTe from the Materials Project", "solid Cu₄Si from our own calculations", "solid SiS₂ from the Materials Project", "solid Cu₅Si₂S₇ (structure by analogy)", "solid Cu₃SiTe₄ from Alexandria"]}}, "structure": {"cell": {"a": 8.194, "b": 8.265, "c": 11.006}, "sites": [["Cu", "8b", 0.25, 0.25, 0], ["Cd", "4a", 0, 0, 0.2079], ["Si", "4a", 0, 0, 0.7114], ["Te", "8c", 0, 0.231, 0.859], ["S", "8d", 0.2143, 0, 0.5947]], "relaxed_in": "r²SCAN", "starting_structure": "a calculated one from the Open Quantum Materials Database"}, "ground_state": {"method": "r²SCAN", "program": "our DFT code", "energy_above_hull_meV_per_atom": 77, "magnetic_order": "none"}, "notes_on_the_results": {"notes": ["Aligned by the mean electrostatic potential, HSE06's valence-band top lies 0.47 eV below r²SCAN's, and its conduction-band bottom 0.06 eV above r²SCAN's, whose gap is 0.64 eV with the supercell's settings. These values leave out spin–orbit coupling, which narrows the ground state's gap by 0.02 eV. Unless it is said below, a deep level stays put while those edges move, so its depth changes by that edge's shift.", "The level (0/−1) is shallow: no deeper state of its hole was found by a search that began in PBEsol, and a hydrogen-like model with a calculated band mass of 0.53 free-electron masses binds it by roughly 0.052 eV. The level (−1/−2) is shallow: no deeper state of its hole was found by a search that began in PBEsol, and a hydrogen-like model with a calculated band mass of 0.53 free-electron masses binds it by roughly 0.21 eV.", "At a charge of −2, its 2 nearest S (at first 2.65 Å away) move about 0.05 Å outwards, and its 2 nearest Te (at first 2.78 Å away) move about 0.35 Å inwards.", "These energies put the crystal 77 meV per atom above its competing phases of other formulas, so it is taken as level with them, which narrows the chemical potentials' range or fixes them.", "At a charge of +2 at least one starting structure didn't settle, or rearranged the whole cell, and is left out. At a charge of 0 or above, the vacancy's holes can bond the anions around it in many ways. So further starting structures brought those anions together, or moved one towards the empty site. The most promising new structures, if any, were also relaxed in r²SCAN, and count where it finds them clearly lower. A still lower one isn't ruled out.", "With the Fermi level less than 0.40 eV below the conduction-band bottom its energy is below zero, so it would form until it had pushed the Fermi level back. No growth is in equilibrium with so unstable a crystal. Its own atoms' chemical potentials are on average 0.08 eV higher than those that are used, and one element's may be many times that, which would shift the formation energies, but not the levels."], "on_the_method": {"known_error": "This sort of defect wasn't checked systematically, but donors' levels deeper than 0.1 eV were 0.4 eV from measured ones on average, and anion vacancies' 0.6 eV; formation energies were 0.5 eV off for Schottky and Frenkel pairs, nearly all in halides, and a like calculation of neutral oxygen vacancies was 0.8 eV off."}}, "run_times": {"this_property": ["Our DFT code, r²SCAN single point (8 atoms, 4×4×4 k-mesh): 12 s on 4 vCPUs (AMD EPYC).", "Our DFT code, HSE06 single point with band energies (8 atoms, 75 k-points, bands at 1 k-point): 56 s on 16 vCPUs (AMD EPYC).", "Our DFT code, r²SCAN single point with band energies (8 atoms, 5×5×5 k-mesh, bands at 4 k-points): 17 s on 4 vCPUs (AMD EPYC).", "Our DFT code, r²SCAN DFPT Γ-point phonons, permittivity and Born charges with their ground state (8 atoms, 200 k-points, further k-points of its own for the field's response): 84 s on 16 vCPUs (AMD EPYC).", "pydefect, finite-size charge corrections, 6 runs: 2 to 3 s each on 4 vCPUs (AMD EPYC), summing to 13 s.", "Its runs, timed or not, include those on the perfect crystal, and any on an element, but not those behind its hull of competing phases."]}}